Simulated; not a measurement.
{"formula": "Na2BaOS", "space_group": "Cmcm", "property": "band gap", "method": {"name": "HSE06, without phonons or spin–orbit coupling, but for the values that name the coupling", "program": "dft", "known_error": "In our tests on 150 semiconductors to which it gave 1 to 4 eV, HSE06 missed the measured gap by 0.3 eV on average, and was up to about 1 eV too narrow in ionic ones."}, "notes": ["Coordinates of k are in the reciprocal axes of the conventional cell."], "values": {"band_gap_eV": 3.65, "gap_type": "indirect, but nearly direct", "valence_top_at": "zone-boundary point k = (0, 1, 0)", "conduction_bottom_at": "Γ", "least_direct_gap_eV": 3.66, "least_direct_gap_at": "Γ", "band_gap_with_spin_orbit_eV": 3.65}, "structure": {"cell": {"a": 3.973, "b": 13.227, "c": 7.89}, "sites": [["Na", "8f", 0, 0.1652, 0.0572], ["Ba", "4c", 0, 0.4622, 0.25], ["O", "4a", 0, 0, 0], ["S", "4c", 0, 0.743, 0.25]], "relaxed_in": "r²SCAN", "starting_structure": "a calculated one from the Alexandria database"}, "ground_state": {"method": "r²SCAN", "program": "dft", "energy_above_hull_meV_per_atom": 57, "band_gap_eV": 3.16, "magnetic_order": "none"}, "notes_on_the_results": {"notes": ["Spin–orbit coupling doesn't change the gap in r²SCAN on this structure, and so is taken not to change HSE06's."]}, "run_times": {"this_property": ["HSE06 single point with band energies (10 atoms, 45 k-points, bands at 4 k-points): 9 s on 16 vCPUs (Intel Xeon).", "r²SCAN+SOC single point with band energies (10 atoms, 48 k-points, with a search for the band edges over many further k-points): 14 s on 16 vCPUs (Intel Xeon).", "Together these used 6.1 vCPU-minutes.", "Of these, the runs added for a study of the band edges with spin–orbit coupling (methods run: r²SCAN+SOC) used 3.7 vCPU-minutes.", "A calculation may also rest on runs that weren't added for it."]}}